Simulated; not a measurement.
{"formula": "YSc3Ga2", "space_group": "Pmc2_1", "property": "orbital make-up of the electronic states", "method": {"name": "r²SCAN, with Löwdin's projections of the states", "program": "our DFT code", "known_error": "In our tests on 61 crystals, our DFT code and VASP agreed within 0.05 eV on a centre and 1 point on a share nine times in ten, but another choice of orbitals often changes a share by 10 to 60% of itself, and typically moves a centre by 0.1 eV, or by 0.3 for an early metal's d and 0.7 for a metal's p."}, "notes": ["Our DFT code projects the states on free atoms' orbitals, made orthogonal by Löwdin's method, and our own script averages over energy, so counts and shares are approximate.", "A shell's centre is the mean energy of the middle 80% of its filled states, over all its element's atoms, and its marks are the means around their 10% and 90% points. Its count includes its share of the bonds, so a formally empty shell has one too.", "Energies are from the Fermi level, and states are counted down to −17 eV. A shell may have gaps between its marks, so its centre is a mean and needn't be a level. Weight in a distant band can pull a mark far out, and the centre too.", "Densities of states are of both spins, and are converged to about 5%, except beside narrow peaks and in dips. Those at the Fermi level are averaged over about 0.1 eV, so beside a steep edge they take in its tail.", "The rest of the states lies in shells that aren't named, such as most elements' outer s, or in no orbital, as between the atoms. Most metals' empty p shells aren't projected on, so their neighbours' counts and shares take in part of that weight.", "The d shells of Y and Sc are wide enough to take in part of the neighbours' states, so their weight in the filled states and at the Fermi level can be too high.", "The remaining notes are on the crystal's structure and ground state.", "r²SCAN can give a metal moments that are too large, or that the real one lacks, and can choose the wrong order."], "caution": "The crystal's structure or ground state is in some doubt; see the notes after the results.", "values": {"filled_shells": {"Y 4d": {"electrons_per_atom": 2.0, "centre_eV": -1.4, "lower_mark_eV": -4.9, "upper_mark_eV": -0.2}, "Sc 3d": {"electrons_per_atom": 1.7, "centre_eV": -1.12, "lower_mark_eV": -4.0, "upper_mark_eV": -0.2}, "Ga 4s": {"electrons_per_atom": 1.3, "centre_eV": -6.2, "lower_mark_eV": -7.0, "upper_mark_eV": -4.3}, "Ga 4p": {"electrons_per_atom": 2.9, "centre_eV": -1.51, "lower_mark_eV": -3.1, "upper_mark_eV": -0.4}}, "states_at_the_fermi_level_per_eV_per_atom": 0.61, "mean_states_per_eV_per_atom_in_ranges_from_the_fermi_level": {"−1.5 to 0 eV": 0.97, "−0.3 to 0 eV": 0.84, "0 to 0.3 eV": 0.51, "0 to 1.5 eV": 0.96}, "shares_at_the_fermi_level_percent": {"Sc 3d": 60, "Y 4d": 17, "Ga 4p": 17, "the rest": 6}, "states_at_the_fermi_level_per_eV_per_atom_of_its_element": {"Y 4d": 0.63, "Sc 3d": 0.72, "Ga 4s": 0.008, "Ga 4p": 0.31}}, "structure": {"cell": {"a": 4.175, "b": 8.719, "c": 7.494}, "sites": [["Y", "2a", 0, 0.0844, 0], ["Sc", "2a", 0, 0.3205, 0.3928], ["Sc", "2b", 0.5, 0.1918, 0.6697], ["Sc", "2b", 0.5, 0.4201, 0.0616], ["Ga", "2a", 0, 0.384, 0.7695], ["Ga", "2b", 0.5, 0.1219, 0.2927]], "relaxed_in": "r²SCAN", "starting_structure": "a calculated one from the Alexandria database"}, "ground_state": {"method": "r²SCAN", "program": "our DFT code", "energy_above_hull_meV_per_atom": 30, "magnetic_order": "ferromagnetic"}, "notes_on_the_results": {"notes": ["Within 1.5 eV of the Fermi level the density of states, per eV and atom and averaged over about 0.1 eV, is highest (1.48) at +1.00 eV. Within 1.5 eV of the Fermi level it is lowest (0.43) at +0.30 eV.", "The remaining notes are on the crystal's structure and ground state.", "The crystal's relaxation moved far from the starting structure."]}, "run_times": {"this_property": ["Our DFT code, r²SCAN single point with density of states (12 atoms, 180 k-points, 1,152-point k-mesh for the density of states, spin-polarised): 1.7 min on 16 vCPUs (AMD EPYC)."]}}